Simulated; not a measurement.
{"formula": "La2Ir3Si5", "space_group": "Ibam", "property": "electric field gradients and quadrupole couplings", "method": {"name": "r²SCAN", "program": "dft", "known_error": "These runs use's own PAW data, which differ from the ground state's."}, "notes": ["The gradients are for atoms at rest. Vzz is the tensor's principal value of largest size. A coupling is the size of eQVzz/h, for the isotope's tabulated quadrupole moment Q (Stone, IAEA, INDC(NDS)-0833, 2021). A site's number counts its element's sites in the structure's order.", "Spin–orbit coupling is left out, which can move the gradients at and beside Ir. In our tests it moved some heavy elements' by next to nothing, and Bi's in Bi₂Se₃ by over half."], "caution": "Some of these results are doubtful; see the notes after them.", "values": {"sites": {"La": {"Vzz_1e21_V_per_m2": 5.19, "asymmetry": 0.66, "isotope": "139La", "quadrupole_coupling_size_MHz": 25.8, "highest_NQR_line_MHz": 5.28}, "Ir1": {"Vzz_1e21_V_per_m2": -21.4, "asymmetry": 0.24, "Vzz_axis": "along a", "isotope": "191Ir", "quadrupole_coupling_size_MHz": 423, "highest_NQR_line_MHz": 213}, "Ir2": {"Vzz_1e21_V_per_m2": -7.95, "asymmetry": 0.12, "Vzz_axis": "at 43° to its shortest bond (to Si)", "isotope": "191Ir", "quadrupole_coupling_size_MHz": 157, "highest_NQR_line_MHz": 78.6}, "Si1": {"Vzz_1e21_V_per_m2": 2.7, "asymmetry": 0.45}, "Si2": {"Vzz_1e21_V_per_m2": -3.63, "asymmetry": 0.53}, "Si3": {"Vzz_1e21_V_per_m2": -3.16, "asymmetry": 0.31}}}, "structure": {"cell": {"a": 10.057, "b": 11.775, "c": 5.941}, "sites": [["La", "8j", 0.232, 0.3703, 0], ["Ir", "4a", 0, 0, 0.25], ["Ir", "8j", 0.1133, 0.6388, 0], ["Si", "4b", 0.5, 0, 0.25], ["Si", "8g", 0, 0.2295, 0.25], ["Si", "8j", 0.1497, 0.1075, 0]], "relaxed_in": "r²SCAN", "starting_structure": "a calculated one from the Open Quantum Materials Database"}, "ground_state": {"method": "r²SCAN", "program": "dft", "energy_above_hull_meV_per_atom": 0, "magnetic_order": "none"}, "notes_on_the_results": {"notes": ["By Löwdin's projections in the DFT code, Ir1's d orbitals hold 8.04 electrons, and dxy + dx²−y² − (dxz + dyz)/2 − dz² is −0.13, with z along the axis of Vzz; Ir2's d orbitals hold 8.08 electrons, and dxy + dx²−y² − (dxz + dyz)/2 − dz² is +0.04, with z along the axis of Vzz. These counts move charge from anions to cations, so they compare only between sites with like neighbours, and to about 0.03 electron. A positive imbalance makes Vzz more positive, but uneven p orbitals, which aren't counted, often outweigh it.", "The gradient at Ir1 and Ir2 is less sure than the known error says.", "At La, Si1, Si2 and Si3, a coarser mesh of k-points may change the gradient by up to a quarter, or by 0.04 × 10²¹ V/m² where it is small."]}, "run_times": {"this_property": ["r²SCAN single point with electric field gradients (20 atoms, 576 k-points): 1.8 min on 4 vCPUs (Intel Xeon).", "r²SCAN single point with electric field gradients on a coarser k-mesh as a check (20 atoms, 288 k-points): 52 s on 4 vCPUs (Intel Xeon).", "r²SCAN single point (20 atoms, 288 k-points): 21 s on 16 vCPUs (AMD EPYC).", "Together these used 16 vCPU-minutes."]}}